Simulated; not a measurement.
{"formula": "SrCoRuSi2", "space_group": "I-4m2", "property": "Mössbauer parameters", "of": {"nucleus": "99Ru"}, "method": {"name": "r²SCAN", "program": "dft", "known_error": "In our tests its isomer shifts missed 11 measured ones by 0.06 mm/s on average, of a range of 1.9."}, "notes": ["The parameters are for atoms at rest. Velocities are for the γ ray of 89.4 keV. The coupling is eQVzz, for the excited level's tabulated quadrupole moment Q of +231 mb (Stone, IAEA, INDC(NDS)-0833, 2021).", "The isomer shift is against Ru metal, from the density at the nucleus by a straight line that is fitted to the measured shifts of 11 sites. Four of those are complex ions, which we calculated in salts of our own choice. We haven't compared this nucleus's calculated couplings with measured ones.", "The remaining notes are on the crystal's structure and ground state.", "r²SCAN puts the magnetic metals Cr, Fe and Co too low in energy beside many of their compounds, so one that has been made can seem unstable, most of all where that element is among its competing phases."], "structure": {"cell": {"a": 4.078, "c": 10.5}, "sites": [["Sr", "2a", 0, 0, 0], ["Co", "2c", 0, 0.5, 0.25], ["Ru", "2d", 0, 0.5, 0.75], ["Si", "4e", 0, 0, 0.3536]], "relaxed_in": "r²SCAN", "starting_structure": "a calculated one from the Alexandria database"}, "values": {"sites": {"Ru": {"isomer_shift_mm_per_s": -0.22, "quadrupole_coupling_mm_per_s": 0.3, "Vzz_1e21_V_per_m2": 3.92, "asymmetry": 0, "Vzz_axis": "along c"}}}, "ground_state": {"method": "r²SCAN", "program": "dft", "energy_above_hull_meV_per_atom": 19, "magnetic_order": "none"}, "notes_on_the_results": {"notes": ["By Löwdin's projections, Ru's d orbitals hold 7.58 electrons, and dxy + dx²−y² − (dxz + dyz)/2 − dz² is −0.22, with z along the axis of Vzz. These counts move charge from anions to cations, so they compare only between sites with like neighbours, and to about 0.03 electron. A positive imbalance makes Vzz more positive, but uneven p orbitals, which aren't counted, often outweigh it."]}, "run_times": {"this_property": ["r²SCAN single point with electric field gradients, 2 runs (5 atoms): 25 s (2,048 k-points) and 35 s (4,608 k-points) on 4 vCPUs (AMD EPYC).", "r²SCAN single point (5 atoms, 972 k-points): 15 s on 4 vCPUs (AMD EPYC).", "Together these used 5.0 vCPU-minutes."]}}